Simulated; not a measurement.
{"formula": "Ca2CuSn", "space_group": "P4/mmm", "property": "electric field gradients and quadrupole couplings", "method": {"name": "r²SCAN", "program": "dft", "known_error": "In our tests on 74 crystals, 83 quadrupole couplings of various elements lay typically 10% from the measured ones, and within 25% four times in five, though small ones can be far off."}, "notes": ["The gradients are for atoms at rest. Vzz is the tensor's principal value of largest size. A coupling is the size of eQVzz/h, for the isotope's tabulated quadrupole moment Q (Stone, IAEA, INDC(NDS)-0833, 2021).", "Spin–orbit coupling is left out, which can move the gradients at and beside Sn. In our tests it moved some heavy elements' by next to nothing, and Bi's in Bi₂Se₃ by over half."], "caution": "Some of these results are doubtful; see the notes after them.", "values": {"sites": {"Ca": {"Vzz_1e21_V_per_m2": -0.85, "asymmetry": 0.0, "isotope": "43Ca", "quadrupole_coupling_size_MHz": 0.838, "highest_NQR_line_MHz": 0.18}, "Cu": {"Vzz_1e21_V_per_m2": 1.65, "asymmetry": 0.0, "Vzz_axis": "along c", "isotope": "63Cu", "quadrupole_coupling_size_MHz": 8.77, "highest_NQR_line_MHz": 4.38}, "Sn": {"Vzz_1e21_V_per_m2": -20.3, "asymmetry": 0.0}}}, "structure": {"cell": {"a": 3.566, "c": 7.84}, "sites": [["Ca", "2g", 0, 0, 0.2261], ["Cu", "1c", 0.5, 0.5, 0], ["Sn", "1d", 0.5, 0.5, 0.5]], "relaxed_in": "r²SCAN", "starting_structure": "a calculated one from the Alexandria database"}, "ground_state": {"method": "r²SCAN", "program": "dft", "energy_above_hull_meV_per_atom": 215, "magnetic_order": "none"}, "notes_on_the_results": {"notes": ["By Löwdin's projections, Cu's d orbitals hold 9.79 electrons, and dxy + dx²−y² − (dxz + dyz)/2 − dz² is −0.02, with z along the axis of Vzz. These counts move charge from anions to cations, so they compare only between sites with like neighbours, and to about 0.03 electron. A positive imbalance makes Vzz more positive, but uneven p orbitals, which aren't counted, often outweigh it.", "At Ca and Sn, a coarser mesh of k-points may change the gradient by up to a quarter, or by 0.04 × 10²¹ V/m² where it is small.", "The remaining notes are on the crystal's structure and ground state.", "Another structure of this formula, one built by analogy with a form of Ca₂AgSn, in space group Fm-3m, lies 35 meV per atom below the crystal."]}, "run_times": {"this_property": ["r²SCAN single point with electric field gradients (4 atoms, 9,680 k-points): 14 s on 16 vCPUs (Intel Xeon).", "r²SCAN single point with electric field gradients (4 atoms, 4,046 k-points): 29 s on 4 vCPUs (Intel Xeon).", "r²SCAN single point (4 atoms, 2,028 k-points): 30 s on 4 vCPUs (Intel Xeon).", "Together these used 7.7 vCPU-minutes."]}}